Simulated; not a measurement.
{"formula": "Sr2MgGe2O7", "space_group": "P-42_1m", "property": "infrared spectrum", "method": {"name": "r²SCAN, from the harmonic vibrations at Γ and the Born charges", "program": "dft", "known_error": "In our tests of r²SCAN on 200 measured infrared and Raman lines of 41 crystals, half of the frequencies were within 1.6% and nine in ten within 7%, soft ones worst, but no intensity was compared with a measurement."}, "notes": ["By symmetry, the optical modes are 10A1 + 7B1, seen in Raman spectra alone; 10B2 + 18E, seen in both Raman and infrared spectra; and 6A2, seen in neither.", "Only a few kinds of bond are examined in naming a mode's motion, so it may also stretch others.", "The lines are at their harmonic, transverse frequencies. Stability away from Γ wasn't calculated. Intensities are areas, averaged over directions and for a mole of the formula as it's written. A relative one has the largest as 100, and is null where symmetry forbids the line. Brackets give the direction of the field that is absorbed. Only the main shares of the kinetic energy are given.", "The remaining notes are on the crystal's structure and ground state.", "The gap in r²SCAN is typically 20 to 30% too narrow, by our tests."], "caution": "Some of these results are doubtful; see the notes after them.", "structure": {"cell": {"a": 8.175, "c": 5.318}, "sites": [["Sr", "4e", 0.1652, 0.6652, 0.4917], ["Mg", "2a", 0, 0, 0], ["Ge", "4e", 0.3572, 0.8572, 0.0505], ["O", "2c", 0, 0.5, 0.817], ["O", "4e", 0.3615, 0.8615, 0.7261], ["O", "8f", 0.0816, 0.1783, 0.7949]], "relaxed_in": "r²SCAN", "starting_structure": "a calculated one from the Materials Project"}, "values": {"infrared_active_lines": 28, "strongest_line_cm-1": 736, "its_intensity_km_per_mol": 930, "total_intensity_km_per_mol": 5821, "highest_polar_longitudinal_frequency_cm-1": 869, "lines": [{"frequency_cm-1": 65, "symmetry": "B1", "relative_intensity": null, "raman_active": true, "kinetic_energy": "Sr 95%"}, {"frequency_cm-1": 68, "symmetry": "E (⊥ c)", "relative_intensity": 0, "raman_active": true, "kinetic_energy": "Sr 42%, O 39%"}, {"frequency_cm-1": 69, "symmetry": "A2", "relative_intensity": null, "raman_active": false, "kinetic_energy": "Sr 67%, O 28%"}, {"frequency_cm-1": 107, "symmetry": "E (⊥ c)", "relative_intensity": 23, "raman_active": true, "kinetic_energy": "Sr 60%, Ge 20%, O 18%"}, {"frequency_cm-1": 109, "symmetry": "A1", "relative_intensity": null, "raman_active": true, "kinetic_energy": "Sr 97%"}, {"frequency_cm-1": 118, "symmetry": "E (⊥ c)", "relative_intensity": 3, "raman_active": true, "kinetic_energy": "Ge 43%, Sr 35%, O 18%"}, {"frequency_cm-1": 124, "symmetry": "E (⊥ c)", "relative_intensity": 1, "raman_active": true, "kinetic_energy": "Sr 53%, Ge 25%, O 18%"}, {"frequency_cm-1": 130, "symmetry": "B1", "relative_intensity": null, "raman_active": true, "kinetic_energy": "O 51%, Ge 48%", "motion": "turns Ge₂O₇ groups"}, {"frequency_cm-1": 135, "symmetry": "A1", "relative_intensity": null, "raman_active": true, "kinetic_energy": "Sr 53%, Ge 27%, O 20%"}, {"frequency_cm-1": 147, "symmetry": "A2", "relative_intensity": null, "raman_active": false, "kinetic_energy": "Ge 41%, O 32%, Sr 28%", "motion": "turns Ge₂O₇ groups"}, {"frequency_cm-1": 152, "symmetry": "B2 (∥ c)", "relative_intensity": 16, "raman_active": true, "kinetic_energy": "Sr 77%"}, {"frequency_cm-1": 156, "symmetry": "E (⊥ c)", "relative_intensity": 4, "raman_active": true, "kinetic_energy": "O 68%, Ge 30%"}, {"frequency_cm-1": 156, "symmetry": "A1", "relative_intensity": null, "raman_active": true, "kinetic_energy": "Ge 50%, O 27%, Sr 23%", "motion": "shifts Ge₂O₇ groups"}, {"frequency_cm-1": 180, "symmetry": "B1", "relative_intensity": null, "raman_active": true, "kinetic_energy": "Mg 51%, O 43%"}, {"frequency_cm-1": 188, "symmetry": "E (⊥ c)", "relative_intensity": 7, "raman_active": true, "kinetic_energy": "Sr 63%, O 23%"}, {"frequency_cm-1": 191, "symmetry": "B2 (∥ c)", "relative_intensity": 13, "raman_active": true, "kinetic_energy": "Sr 56%, O 27%, Mg 16%"}, {"frequency_cm-1": 212, "symmetry": "E (⊥ c)", "relative_intensity": 18, "raman_active": true, "kinetic_energy": "O 82%, Mg 16%", "motion": "turns Ge₂O₇ groups"}, {"frequency_cm-1": 214, "symmetry": "A1", "relative_intensity": null, "raman_active": true, "kinetic_energy": "O 46%, Ge 30%, Sr 24%", "motion": "bends Ge₂O₇ groups"}, {"frequency_cm-1": 215, "symmetry": "A2", "relative_intensity": null, "raman_active": false, "kinetic_energy": "O 95%", "motion": "bends Ge₂O₇ groups"}, {"frequency_cm-1": 223, "symmetry": "B2 (∥ c)", "relative_intensity": 2, "raman_active": true, "kinetic_energy": "O 48%, Ge 42%", "motion": "bends Ge₂O₇ groups"}, {"frequency_cm-1": 233, "symmetry": "B1", "relative_intensity": null, "raman_active": true, "kinetic_energy": "O 96%", "motion": "bends Ge₂O₇ groups"}, {"frequency_cm-1": 235, "symmetry": "B2 (∥ c)", "relative_intensity": 1, "raman_active": true, "kinetic_energy": "Ge 38%, Mg 28%, Sr 18%"}, {"frequency_cm-1": 245, "symmetry": "E (⊥ c)", "relative_intensity": 0, "raman_active": true, "kinetic_energy": "O 79%, Ge 17%", "motion": "bends Ge₂O₇ groups"}, {"frequency_cm-1": 257, "symmetry": "A1", "relative_intensity": null, "raman_active": true, "kinetic_energy": "O 98%", "motion": "bends Ge₂O₇ groups"}, {"frequency_cm-1": 292, "symmetry": "E (⊥ c)", "relative_intensity": 48, "raman_active": true, "kinetic_energy": "O 63%, Mg 23%", "motion": "bends Ge₂O₇ groups"}, {"frequency_cm-1": 293, "symmetry": "B2 (∥ c)", "relative_intensity": 2, "raman_active": true, "kinetic_energy": "O 80%", "motion": "bends Ge₂O₇ groups"}, {"frequency_cm-1": 307, "symmetry": "A2", "relative_intensity": null, "raman_active": false, "kinetic_energy": "O 64%, Ge 32%", "motion": "bends Ge₂O₇ groups"}, {"frequency_cm-1": 312, "symmetry": "B1", "relative_intensity": null, "raman_active": true, "kinetic_energy": "O 71%, Ge 28%", "motion": "bends Ge₂O₇ groups"}, {"frequency_cm-1": 321, "symmetry": "E (⊥ c)", "relative_intensity": 95, "raman_active": true, "kinetic_energy": "O 75%, Ge 16%", "motion": "bends Ge₂O₇ groups"}, {"frequency_cm-1": 347, "symmetry": "E (⊥ c)", "relative_intensity": 12, "raman_active": true, "kinetic_energy": "O 54%, Mg 41%"}, {"frequency_cm-1": 365, "symmetry": "A1", "relative_intensity": null, "raman_active": true, "kinetic_energy": "O 66%, Ge 32%", "motion": "bends Ge₂O₇ groups"}, {"frequency_cm-1": 418, "symmetry": "E (⊥ c)", "relative_intensity": 4, "raman_active": true, "kinetic_energy": "O 90%", "motion": "bends Ge₂O₇ groups"}, {"frequency_cm-1": 422, "symmetry": "B2 (∥ c)", "relative_intensity": 0, "raman_active": true, "kinetic_energy": "O 86%", "motion": "bends Ge₂O₇ groups"}, {"frequency_cm-1": 447, "symmetry": "A2", "relative_intensity": null, "raman_active": false, "kinetic_energy": "O 99%", "motion": "bends Ge₂O₇ groups"}, {"frequency_cm-1": 467, "symmetry": "A1", "relative_intensity": null, "raman_active": true, "kinetic_energy": "O 83%, Ge 17%"}, {"frequency_cm-1": 501, "symmetry": "B2 (∥ c)", "relative_intensity": 6, "raman_active": true, "kinetic_energy": "O 69%, Ge 29%", "motion": "stretches Ge–O symmetrically"}, {"frequency_cm-1": 502, "symmetry": "B1", "relative_intensity": null, "raman_active": true, "kinetic_energy": "O 52%, Mg 44%", "motion": "stretches Mg–O"}, {"frequency_cm-1": 515, "symmetry": "E (⊥ c)", "relative_intensity": 14, "raman_active": true, "kinetic_energy": "Mg 47%, O 45%", "motion": "stretches Mg–O"}, {"frequency_cm-1": 518, "symmetry": "A1", "relative_intensity": null, "raman_active": true, "kinetic_energy": "O 81%, Ge 19%"}, {"frequency_cm-1": 538, "symmetry": "E (⊥ c)", "relative_intensity": 4, "raman_active": true, "kinetic_energy": "O 56%, Mg 34%", "motion": "stretches Mg–O"}, {"frequency_cm-1": 542, "symmetry": "B2 (∥ c)", "relative_intensity": 72, "raman_active": true, "kinetic_energy": "O 62%, Mg 28%", "motion": "bends Ge₂O₇ groups"}, {"frequency_cm-1": 727, "symmetry": "E (⊥ c)", "relative_intensity": 71, "raman_active": true, "kinetic_energy": "O 91%", "motion": "stretches Ge–O"}, {"frequency_cm-1": 736, "symmetry": "E (⊥ c)", "relative_intensity": 100, "raman_active": true, "kinetic_energy": "O 82%, Ge 16%", "motion": "stretches Ge–O antisymmetrically"}, {"frequency_cm-1": 744, "symmetry": "B1", "relative_intensity": null, "raman_active": true, "kinetic_energy": "O 84%", "motion": "stretches Ge–O antisymmetrically"}, {"frequency_cm-1": 767, "symmetry": "B2 (∥ c)", "relative_intensity": 69, "raman_active": true, "kinetic_energy": "O 87%", "motion": "stretches Ge–O"}, {"frequency_cm-1": 768, "symmetry": "E (⊥ c)", "relative_intensity": 10, "raman_active": true, "kinetic_energy": "O 82%, Ge 18%", "motion": "stretches Ge–O antisymmetrically"}, {"frequency_cm-1": 770, "symmetry": "A1", "relative_intensity": null, "raman_active": true, "kinetic_energy": "O 91%", "motion": "stretches Ge–O"}, {"frequency_cm-1": 795, "symmetry": "A2", "relative_intensity": null, "raman_active": false, "kinetic_energy": "O 83%, Ge 17%", "motion": "stretches Ge–O antisymmetrically"}, {"frequency_cm-1": 795, "symmetry": "A1", "relative_intensity": null, "raman_active": true, "kinetic_energy": "O 87%", "motion": "stretches Ge–O"}, {"frequency_cm-1": 797, "symmetry": "B2 (∥ c)", "relative_intensity": 17, "raman_active": true, "kinetic_energy": "O 87%", "motion": "stretches Ge–O"}, {"frequency_cm-1": 861, "symmetry": "E (⊥ c)", "relative_intensity": 14, "raman_active": true, "kinetic_energy": "O 94%", "motion": "stretches Ge–O antisymmetrically"}]}, "ground_state": {"method": "r²SCAN", "program": "dft", "energy_above_hull_meV_per_atom": 0, "magnetic_order": "none"}, "notes_on_the_results": {"notes": ["The second strongest line, at 321 cm⁻¹, is 95% as strong as the strongest, so a small error could make them change places.", "The Born charges, as means over directions and each element's atoms, are 2.45 for Sr, 1.91 for Mg, 2.88 for Ge and −1.79 for O. A line's dipole needn't follow from the mean Born charges, since their principal values run from 1.42 to 2.15 for Mg and from −2.89 to −1.34 for O."]}, "run_times": {"this_property": ["r²SCAN DFPT Γ-point phonons, permittivity and Born charges with their ground state (24 atoms, 24 k-points, further k-points of its own for the field's response): 78 s on 16 vCPUs (AMD EPYC)."]}}